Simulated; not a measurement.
{"what": "Modifying a surface, as before an etch: added O, on diamond(111), with one H on each top C atom", "coverage": "8 O atoms in the cell, which is 9.1 per nm², or 1/2 for each (1×1) cell of the unreconstructed face", "series": "The coverage changes, through 1, 2, 8 and 16 in the cell.", "method": "Plane-wave PAW DFT in our DFT code, with a smooth cutoff centred on 570 eV, a Γ-centred 3×3 mesh, a dipole correction, and Gaussian smearing of 0.02 eV, extrapolated to zero. Slabs and gases were relaxed in r²SCAN+rVV10. RPBE, rev-vdW-DF2 and HSE06 are single points on the r²SCAN+rVV10 structures and lattice, and of those only rev-vdW-DF2 has dispersion. The cell keeps the untreated lattice, so a modified layer can be strained. Energies have no zero-point, thermal or spin–orbit terms, and none is a barrier. Each slab's energy had a search for lower electronic states, spin-polarised ones included (a lighter one in HSE06). Each gas is the lowest of a few shapes, in each functional's own lowest spin, which needn't be the measured ground state.", "starting_surface": "C₉₆H₃₂, over 87.7 Å². The slab was cut from the bulk crystal, with 3 bilayers and an H-capped back. The lowest bilayer and its H are held.", "search": "Basin hopping with short anneals, on the learned potentials PET-MAD-XS and PET-MAD-S (1.6), which have no spin, tried 11,631 structures, with the added atoms on the surface, in its bonds and beneath it. The surface's own atoms could move, but none was added or lost. A structure didn't count if a molecule had come off, if two like added atoms had bonded, if one lay among the held atoms, or if it stood over 6 Å above the starting top. DFT calculated 16 of them and relaxed 5, with PET-MAD-S choosing the optimiser's steps. The lowest in this cell needn't be the real surface's form, nor one that it can reach.", "known_errors": "This kind's check against measurements passed for structures, and missed for energies and levels. In r²SCAN+rVV10, 25 bond lengths of adatoms on metals, Si and Ge were off by a mean 1.3% (0.03 Å), and the commonest site was right in all 30 layers, though for I on Ni(100) the lowest structure was a rebuilt one, and not the measured overlayer. It overbound H, O, Cl and I on metals by a mean 12% of the bond to the free atom (0.41 eV in 14 cases, against a mark of 8%), and by 28% in the four with a halogen. On those 14, rev-vdW-DF2 erred by 12% and RPBE by 5%. They take the lowest calculated coverage, which can be below the measured one. In r²SCAN+rVV10, eight changes of a work function, ionisation energy or electron affinity were off by a mean 38% (0.51 eV, against a mark of 25%), and 11 of 12 measured signs were right. The largest error was 87% (2.6 eV), for O on diamond, where the search found a rebuilt layer that the real surface needn't have. No binding energy was checked on a semiconductor. Against nine measured enthalpies of reactions among main-group gases, the bare electronic energies were off by a mean 2% (0.16 eV) in r²SCAN+rVV10, 8% in RPBE, 5% in rev-vdW-DF2 and 2% in HSE06. Against four of tungsten's fluorides, which also lack spin–orbit coupling, r²SCAN+rVV10 overbound by a mean 7% (0.9 eV). Removal energies haven't been checked against measurements, and aren't etch rates. They can jump by several eV between coverages, with how well the hole heals. Of about 1,600 whose remaining atoms another calculation also reached, a fifth were over 10% lower with the rest in its lowest known form. RPBE's removal energies can be far below the others'. In one test each on Si, TiN and HfO₂, relaxing the slabs in RPBE at its own volume raised them by 1, 5 and 19% (up to 0.65 eV), which closed under a fifth of that difference. A second search, twice as hard and from another seed, ended over 0.05 eV a cell above or below the first in 3 of 78 plain overlayers, and in 33 of 76 rebuilt layers. Those 33 differed by a median 3% of the mean reaction energy (0.04 eV), and four by over 10%. On the same structures and one k-point, VASP differed from our DFT code by a mean 0.7% in both 173 reaction energies (0.01 eV) and 100 removal energies (0.03 eV).", "lowest_structure_in_r²SCAN+rVV10": "The added atoms lie on the surface, and break none of its back bonds.", "reaction_energies_eV (negative is downhill)": [{"reaction": "1/2 O₂(g) → O(surface)", "mean_from_the_starting_surface": {"r²SCAN+rVV10": -1.85, "RPBE": -1.35, "rev-vdW-DF2": -1.82, "HSE06": -1.72}, "methods_on_its_sign": "they agree", "mean_from_2_to_8_in_the_cell": {"r²SCAN+rVV10": -1.89, "RPBE": -1.38, "rev-vdW-DF2": -1.87, "HSE06": -1.76}}, {"reaction": "O(g) → O(surface)", "mean_from_the_starting_surface": {"r²SCAN+rVV10": -4.68, "RPBE": -4.24, "rev-vdW-DF2": -4.9, "HSE06": -4.43}, "methods_on_its_sign": "they agree"}, {"reaction": "H₂O(g) → O(surface) + H₂(g)", "mean_from_the_starting_surface": {"r²SCAN+rVV10": 0.64, "RPBE": 1.02, "rev-vdW-DF2": 0.6, "HSE06": 0.9}, "methods_on_its_sign": "they agree"}], "taking_off_an_atom": {"about": "The energy to take one atom of the surface into the gas, alone or with ligands from within 5 Å. PET-MAD-S ranked up to 12 unlike atoms that have enough within that reach, mostly with only their own and the nearest others, and DFT relaxed what the easiest of those left behind. That had no further search, so each value is an upper bound on its reaction's energy in this cell. A lone atom was taken from a modified site. Bonds and moves are net changes, since a like atom can drop into the hole. Only these products were tried.", "from_this_surface": [{"leaves_as": "C(g)", "its_unpaired_electrons_in_r²SCAN+rVV10": 2, "energy_eV": {"r²SCAN+rVV10": 12.18, "RPBE": 11.01, "rev-vdW-DF2": 12.02, "HSE06": 12.69}, "methods_on_the_sign": "they agree", "bonds_cut": {"C–C": 3, "C–O": 1}, "atoms_tried": 1, "largest_move_of_the_rest_Å": 2.83}, {"leaves_as": "CO(g)", "its_unpaired_electrons_in_r²SCAN+rVV10": 0, "energy_eV": {"r²SCAN+rVV10": 5.28, "RPBE": 4.23, "rev-vdW-DF2": 5.28, "HSE06": 5.26}, "methods_on_the_sign": "they agree", "bonds_cut": {"C–O": 1, "O–H": 1, "C–C": 3, "C–H": 1}, "net_bonds_gained_by_the_rest": {"C–H": 2}, "its_ligands": "It had none of its 1 ligand, and took 1 from other atoms.", "atoms_tried": 4, "largest_move_of_the_rest_Å": 1.29}, {"leaves_as": "CO₂(g)", "its_unpaired_electrons_in_r²SCAN+rVV10": 0, "energy_eV": {"r²SCAN+rVV10": 4.13, "RPBE": 2.73, "rev-vdW-DF2": 4.15, "HSE06": 4.02}, "methods_on_the_sign": "they agree", "bonds_cut": {"C–O": 2, "O–H": 2, "C–C": 3, "C–H": 1}, "net_bonds_gained_by_the_rest": {"C–H": 3}, "its_ligands": "It had none of its 2 ligands, and took 2 from other atoms.", "atoms_tried": 4, "largest_move_of_the_rest_Å": 1.29}], "from_the_starting_surface": [{"leaves_as": "CH(g)", "its_unpaired_electrons_in_r²SCAN+rVV10": 1, "energy_eV": {"r²SCAN+rVV10": 11.48, "RPBE": 10.68, "rev-vdW-DF2": 11.51, "HSE06": 11.79}, "methods_on_the_sign": "they agree", "bonds_cut": {"C–C": 3}, "its_ligands": "It had 1 of its 1 ligand already.", "atoms_tried": 2, "largest_move_of_the_rest_Å": 0.11}]}, "the_modified_layer": {"about": "All in r²SCAN+rVV10, as means over each group. For the surface's own atoms, two numbers are the values before and after the modification. Bonds are judged by distance. A back bond joins two of the starting surface's atoms, other than H and terminal groups, and counts as broken once it's 25% longer or another atom has gone into it. ICOHP (more negative for a stronger covalent bond, and not a bond energy) and the bond order ICOBI come from our DFT code's own, still provisional projection, and compare only between bonds of the same elements. Bader's charges are left out where their basins are in doubt. Löwdin's depend on the projection, and show only trends.", "added_atoms": [{"atoms": "8 O, bonded to 1 C and 1 H", "height_over_those_Å": 0.57, "Bader_charge_e": -1.17, "Löwdin_charge_e": -0.53, "O–C": {"length_Å": 1.441, "ICOHP_eV": -11.27, "ICOBI": 0.93}, "O–H": {"length_Å": 0.989, "ICOHP_eV": -9.1, "ICOBI": 0.7}}], "lowest_and_highest_added_atom_over_the_starting_top_Å": [0.35, 0.35], "mean_distance_to_the_nearest_like_added_atom_Å": {"O": 2.58}, "the_surface's_atoms": [{"atoms": "8 C, bonded to 1 O of the added atoms", "rise_Å": 0.01, "Bader_charge_e": [0.02, 0.47], "change_of_Löwdin_charge_e": 0.35, "back_bonds_an_atom": {"before": 3.0, "kept": 3.0}, "kept_back_bonds": {"to": "C", "length_Å": [1.532, 1.539], "ICOHP_eV": [-10.78, -10.73], "ICOBI": [0.967, 0.944]}}], "broken_back_bonds_in_the_cell": 0}, "levels_eV": {"about": "The edges are the highest filled and lowest empty levels on the mesh, from the vacuum over the top face. The whole slab's are often states of its untreated back, so the upper half's take only levels with a third or more of their weight above about the starting slab's middle, and can jump by 1 eV or more as a level crosses that share. They are a thin slab's, which may be surface states, and aren't the bulk's ionisation energy or electron affinity.", "edges": {"r²SCAN+rVV10": {"before": {"whole_slab": [-3.81, -0.7], "upper_half": [-3.81, -0.7]}, "after": {"whole_slab": [-4.95, -1.76], "upper_half": [-4.95, -0.51]}}, "HSE06": {"before": {"whole_slab": [-4.24, -0.72], "upper_half": [-4.24, -0.72]}, "after": {"whole_slab": [-5.5, -1.94], "upper_half": [-5.5, -0.55]}}}, "rise_of_the_vacuum_level_over_the_held_atoms'_potential": {"r²SCAN+rVV10": 1.2, "RPBE": 1.16, "rev-vdW-DF2": 1.15, "HSE06": 1.32}}, "other_structures": {"others_that_r²SCAN+rVV10_relaxed_to_within_0.01_to_0.2_eV_a_cell": 1, "some_with_other_sites_or_bonds (which needn't be the next lowest)": [{"r²SCAN+rVV10_energy_above_this_one_eV_a_cell": 1.06, "added_atoms": "8 O bonded to 1 C and 1 H. Broken bonds of the surface's own: 32. New ones: 32."}]}, "structure": {"about": "Relaxed in r²SCAN+rVV10, in Cartesian Å, and without its 48 deepest atoms.", "cell": [[10.062, 0.0, 0.0], [-5.031, 8.714, 0.0], [0.0, 0.0, 26.0]], "added": ["O 2.46 7.30 9.16", "O 5.04 7.20 9.16", "O 1.26 5.02 9.16", "O 4.98 2.94 9.16", "O 3.78 0.66 9.16", "O 1.20 0.76 9.16", "O -1.31 5.12 9.16", "O 7.55 2.84 9.16"], "others": ["H -4.60 8.04 9.45", "H 3.41 7.25 9.45", "H 2.15 0.71 9.45", "H 1.69 5.86 9.45", "H -0.37 5.07 9.45", "H 4.21 1.50 9.45", "H -2.08 3.68 9.45", "H 5.92 2.89 9.45", "H 6.31 0.70 8.80", "H -0.01 7.29 8.80", "H 3.79 5.06 8.80", "H 2.51 2.93 8.80", "H 0.02 2.88 8.80", "H 8.79 0.75 8.80", "H -2.50 7.24 8.80", "H 6.28 5.11 8.80", "C 2.51 7.27 7.72", "C 3.78 0.72 7.72", "C 5.03 7.25 7.72", "C 1.25 0.73 7.72", "C 1.26 5.08 7.72", "C 5.03 2.91 7.72", "C 7.55 2.90 7.72", "C -1.26 5.09 7.72", "C 0.00 7.27 7.71", "C 3.78 5.08 7.71", "C 2.52 2.91 7.71", "C 6.29 0.73 7.71", "C 8.81 0.73 7.71", "C -2.51 7.26 7.71", "C 6.29 5.09 7.71", "C 0.00 2.90 7.71", "C 3.77 7.99 7.22", "C 6.29 3.64 7.22", "C -3.77 7.99 7.22", "C 2.52 1.46 7.22", "C 0.00 5.81 7.22", "C 2.52 5.81 7.22", "C 5.03 1.45 7.22", "C -1.25 3.63 7.22", "C 1.26 7.99 7.21", "C 5.03 5.81 7.21", "C 7.55 1.45 7.21", "C 0.00 1.46 7.21", "C 3.77 3.63 7.21", "C -1.26 7.98 7.21", "C -2.52 5.81 7.21", "C 1.26 3.63 7.21", "C 0.00 5.81 5.67", "C 2.51 5.81 5.67", "C 2.52 1.45 5.67", "C 5.03 1.45 5.67", "C 3.77 7.99 5.67", "C -3.77 7.99 5.67", "C 6.29 3.63 5.67", "C -1.26 3.63 5.67", "C -1.26 7.99 5.67", "C 1.26 7.99 5.67", "C 1.26 3.63 5.67", "C 3.78 3.63 5.67", "C 7.55 1.45 5.67", "C 0.00 1.45 5.67", "C 5.03 5.81 5.67", "C -2.51 5.81 5.67", "C 1.26 6.53 5.16", "C 3.77 6.54 5.16", "C 3.77 2.18 5.16", "C 6.29 2.18 5.16", "C 5.03 8.71 5.16", "C 2.52 0.00 5.16", "C 7.55 4.36 5.16", "C 0.00 4.36 5.16", "C 7.55 0.00 5.16", "C 5.03 4.36 5.16", "C -1.26 2.18 5.16", "C 1.26 2.18 5.16", "C -3.77 6.54 5.16", "C 5.03 0.00 5.16", "C 2.52 4.36 5.16", "C -1.26 6.54 5.16"]}, "beyond_DFT": {"method": "The RPA is exact exchange and the random-phase approximation's correlation on PBEsol's orbitals, in our DFT code, as single points without spin on the r²SCAN+rVV10 structures, and rSE adds renormalised single excitations. The slabs have one shifted k-point, or 2×2 where that needed a large correction, and 10 Å or more of vacuum, and the response a cutoff of 200 eV, with our DFT code's own corrections for the mesh and that cutoff. A 2×2 mesh moved three such energies by at most 2%, and six with large corrections by 1 to 22% (about 0.02 eV at most). 400 eV moved three on Si(100) by about 1%. These values haven't been checked against measurements.", "k_mesh": "1×1", "reaction": "H₂O(g) → O(surface) + H₂(g)", "mean_from_the_starting_surface_eV": {"RPA": 0.72, "RPA+rSE": 0.54}}, "run_times": ["r²SCAN+rVV10 relaxation of the starting surface in our DFT code, with other functionals' single points (128 atoms): 671 s on 16 vCPUs (AMD EPYC 9755).", "r²SCAN+rVV10 relaxations of a gas in our DFT code, with other functionals' single points, 8 runs (1 to 3 atoms): 29 to 1,543 s each on 8 vCPUs (AMD EPYC).", "relaxations with the treatment undone, on the learned potential PET-MAD-S (1.6): 47 s on 16 vCPUs (Intel Xeon 6975P-C).", "r²SCAN+rVV10 relaxations of the surfaces that products leave behind, in our DFT code, with other functionals' single points, 2 runs (126 to 134 atoms): 3,069 to 4,575 s each on 16 vCPUs (Intel Xeon 6975P-C).", "HSE06 single points in our DFT code, from r²SCAN+rVV10's states, 2 runs (128 to 136 atoms): 67 to 103 s each on one H100.", "a look for atoms to remove, on the learned potential PET-MAD-S (1.6): 130 s on 16 vCPUs (AMD EPYC 9755).", "basin hopping on the learned potentials PET-MAD-XS and PET-MAD-S (1.6), 2 runs (136 atoms): 1,607 to 1,822 s each on 16 vCPUs (AMD EPYC, Intel Xeon).", "r²SCAN+rVV10 relaxations of a coverage's candidates in our DFT code, with other functionals' single points (136 atoms): 1,845 s on 16 vCPUs (AMD EPYC 9755).", "the RPA on PBEsol's orbitals, in our DFT code, 4 runs (2 to 136 atoms): 11 to 26 s each on one H100."]}